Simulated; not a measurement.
{"formula": "CoPd4Ag", "space_group": "P4/mmm", "property": "altermagnetism and spin splitting", "method": {"name": "r²SCAN", "program": "dft", "known_error": "Its classing of a given order agreed with a second analysis for all 137 antiferromagnets in our tests, so it is as sure as the calculated order and structure."}, "notes": ["The remaining notes are on the crystal's structure and ground state.", "r²SCAN puts the magnetic metals Cr, Fe and Co too low in energy beside many of their compounds, so one that has been made can seem unstable, most of all where that element is among its competing phases.", "r²SCAN can give a metal moments that are too large, or that the real one lacks, and can choose the wrong order."], "caution": "The crystal's structure or ground state is in some doubt; see the notes after the results.", "values": {"is_altermagnet": false, "largest_spin_moment_within_a_sphere_μB": 2.29}, "structure": {"cell": {"a": 2.741, "c": 11.76}, "sites": [["Co", "1a", 0, 0, 0], ["Pd", "2g", 0, 0, 0.3221], ["Pd", "2h", 0.5, 0.5, 0.1495], ["Ag", "1d", 0.5, 0.5, 0.5]], "relaxed_in": "r²SCAN", "starting_structure": "a calculated one from the Alexandria database"}, "ground_state": {"method": "r²SCAN", "program": "dft", "energy_above_hull_meV_per_atom": 13, "magnetic_order": "antiferromagnetic", "kind_of_order_is_decided_in_this_method": false}, "notes_on_the_results": {"notes": ["In the calculated order, spins are parallel out to 11.63 Å, and opposed in all of the Co–Co pairs at 11.76 Å and in all at 12.08 Å. The real crystal's pattern can be another.", "It isn't an altermagnet, since a translation takes one spin's atoms to the other's, which makes the two spins' bands the same at every k-point. None of the orders that were searched is one.", "The remaining notes are on the crystal's structure and ground state.", "The magnetic order is undecided, since the lowest states are too close to rank with confidence."]}}